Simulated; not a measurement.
{"formula": "La2ZrRh4Ge3", "space_group": "P-4m2", "property": "plasma frequency and Fermi velocity", "method": {"name": "r²SCAN", "program": "The DFT code and BoltzTraP2 26.3.1", "known_error": "In our tests on 28 metals, its plasma frequencies missed the measured ones by 13% in the median and were mostly too high, most of all in the magnets Fe and FeSn, at 1.7 and 2.6 times the measured."}, "notes": ["BoltzTraP2 interpolated the bands from 276 irreducible k-points. The sums over the Fermi surface are at 300 K, without spin–orbit coupling. The plasma frequency is Drude's, unscreened. All electrons are taken to have one mean free path λ, which isn't calculated. Correlations that make electrons heavier are left out."], "values": {"plasma_frequency_eV": 3.09, "rms_fermi_velocity_1e5_m_per_s": 4.03, "resistivity_times_mean_free_path_1e-16_ohm_m2": 21.4, "lowest_plasma_frequency_eV": 2.32, "highest_plasma_frequency_eV": 3.41, "resistivity_times_mean_free_path_along_best_axis_1e-16_ohm_m2": 17.4, "resistivity_times_mean_free_path_along_worst_axis_1e-16_ohm_m2": 39.1}, "structure": {"cell": {"a": 4.203, "c": 10.912}, "sites": [["La", "2g", 0, 0.5, 0.2631], ["Zr", "1a", 0, 0, 0], ["Rh", "1c", 0.5, 0.5, 0.5], ["Rh", "1d", 0, 0, 0.5], ["Rh", "2g", 0, 0.5, 0.8524], ["Ge", "1b", 0.5, 0.5, 0], ["Ge", "2g", 0, 0.5, 0.6216]], "relaxed_in": "r²SCAN", "starting_structure": "a calculated one from the Alexandria database"}, "ground_state": {"method": "r²SCAN", "program": "dft", "energy_above_hull_meV_per_atom": 9, "magnetic_order": "none"}, "notes_on_the_results": {"notes": ["The plasma frequency is 3.41 eV in the ab plane and 2.32 along c, with a root mean square of 3.09. On their own k-mesh, these sums have 0.43 states per eV and atom at the Fermi level.", "The resistivity times λ is 17.4 × 10⁻¹⁶ Ω m² in the ab plane and 39.1 along c, with a harmonic mean of 21.4."]}, "run_times": {"this_property": ["r²SCAN single point with band energies (10 atoms, 256 k-points, bands at 50 k-points): 27 s on 4 vCPUs (AMD EPYC).", "r²SCAN single point with band energies, 4 runs (10 atoms, 256 k-points): from 11 s (bands at 115 k-points) to 32 s (bands at 320 k-points) on 16 vCPUs (AMD EPYC), summing to 93 s.", "BoltzTraP2, band interpolation and Boltzmann transport, 3 runs (10 atoms, 5 bands): from 3 s (50 irreducible k-points) to 3 s (276 irreducible k-points) on 4 vCPUs (AMD EPYC), summing to 9 s.", "Together these used 27 vCPU-minutes."]}}